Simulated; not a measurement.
{"formula": "Ba2GdRuO6", "space_group": "Fm-3m", "property": "Bader charges", "method": {"name": "r²SCAN, with Bader's analysis of the density", "program": "our DFT code", "known_error": "In our tests on over 100 crystals, our DFT code's and VASP's mean charges of an element differed by 0.01 e in the median, and by about 0.3 e at most, in perchlorates, where our DFT code's match a calculation with all the electrons."}, "notes": ["A Bader charge is not an oxidation state: in a salt it's usually smaller, and in an alloy it also counts how the atoms share the space.", "Our own script averages the atoms' charges, and gives any maximum of the density on a bond between two like atoms of a non-metal or metalloid to those atoms.", "The remaining notes are on the crystal's structure and ground state.", "r²SCAN can choose the wrong magnetic order, or give one to a crystal that really has none."], "caution": "The crystal's structure or ground state is in some doubt; see the notes after the results.", "structure": {"cell": {"a": 8.405}, "sites": [["Ba", "8c", 0.25, 0.25, 0.25], ["Gd", "4a", 0, 0, 0], ["Ru", "4b", 0.5, 0.5, 0.5], ["O", "24e", 0.2675, 0, 0]], "relaxed_in": "r²SCAN", "starting_structure": "a calculated one from the Materials Project"}, "values": {"mean_charges_e": {"Ba": 1.59, "Gd": 2.09, "Ru": 2.15, "O": -1.24}, "mean_basin_volumes_Å3": {"Ba": 22.8, "Gd": 13.6, "Ru": 9.6, "O": 13.3}}, "ground_state": {"method": "r²SCAN", "program": "our DFT code", "energy_above_hull_meV_per_atom": 0, "magnetic_order": "antiferromagnetic"}, "notes_on_the_results": {"notes": ["The remaining notes are on the crystal's structure and ground state.", "The crystal's relaxation began in space group C2/m with 10 atoms in the primitive cell, and ended within 0.03 Å of the higher symmetry of space group Fm-3m.", "Without a U, the gap in r²SCAN of a compound with moments on an open d shell can be several times too narrow.", "The ground state leaves out spin–orbit coupling, which is strong on Ru, and can change or remove the moments, and with them the order and any gap."]}, "run_times": {"this_property": ["Our DFT code, r²SCAN single point with Bader charges (20 atoms, 140 k-points, spin-polarised): 2.4 min on 16 vCPUs (Intel Xeon)."]}}